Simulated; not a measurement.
{"material": "amorphous Al₆₀Si₂₃Ta₁₇ oxide", "family": "amorphous high-κ oxides", "design": {"base": "Al", "second": "Si", "second_percent": 23, "third": "Ta", "third_percent": 17, "fourth": null, "fourth_percent": 0, "nitrogen": 0}, "nominal_atomic_percent": {"Al": 21.54, "O": 64.09, "Si": 8.26, "Ta": 6.1}, "method": "One cell of this glass, which learned potentials quenched from the melt and DFT then relaxed. One cell's values scatter about the glass's. Springs kept the hot anions from pairing. So fast a quench leaves more disorder than a real glass has, and the composition may really crystallise or unmix. VASP then calculated the cells in r²SCAN+rVV10 at one k-point, without spin. A cell counts as relaxed if no force is over 0.15 eV/Å. A learned potential proposes how the ions follow a strain or a field, and directions in which it slides are pinned. That can leave one cell's modulus a fifth too high. The moduli are Voigt's averages, an upper bound. Neighbours are counted within 1.32 times the cation's usual distance to its three nearest anions, and their means are over the cations. The mean bond length averages each kind of bond's median. The formation energy is from the elements' crystals and molecules, whose runs had their own cutoff and k-meshes, with no correction. The electrons' responses are plain r²SCAN's. The spectrum is of independent electrons on a finer mesh, with the empty bands raised by HSE06's shift. Tauc's line is fitted where α is 30,000 to 200,000 per cm, and no gap is given where it ends well below the cells' lowest transitions. The index is at 633 nm, from ε∞ in a finite field, with that spectrum's dispersion.", "check_against_measurements": {"summary": "Against measurements on dense films and bulk glasses of oxides and oxynitrides, this method's mean error, and its root-mean-square error in a change, were: density 1% low and 5% (45 cases); Young's modulus 18% low and 21% (29 cases); index 1% high and 3% (34 cases); dielectric constant κ 3% low and 37% (76 cases); Tauc gap 13% low and 23% (31 cases, and 1 with no value). Over amorphous materials of all sorts, they were 1% high and 2% for 50 bond lengths, and 1% high and 13% for 53 coordination numbers. No formation energy or thermal conductivity was compared.", "properties": {"density": {"bar": "met", "least_change_taken_as_resolved": "12%"}, "Young's modulus": {"bar": "missed, with an error in a change of 21% (23% among films), against a bar of 11% and 64% for predicting no change", "least_change_taken_as_resolved": "26%"}, "refractive index": {"bar": "missed, with an error in a change of 4.1% among films, against a bar of 3.5% and 19% for predicting no change", "least_change_taken_as_resolved": "7%"}, "dielectric constant κ": {"bar": "missed, with an error in a change of 37% (45% among films), against a bar of 15% and 90% for predicting no change", "least_change_taken_as_resolved": "57%"}, "Tauc gap": {"bar": "missed, with an error in a change of 23%, against a bar of 9% and 39% for predicting no change", "least_change_taken_as_resolved": "26%"}, "mean bond length": {"bar": "missed, with an error in a change of 2.7% among films, against a bar of 2% and 22% for predicting no change", "least_change_taken_as_resolved": "4%"}, "mean coordination number": {"bar": "missed, with an error in a change of 13% (15% among films), against a bar of 10% and 69% for predicting no change", "least_change_taken_as_resolved": "17%"}}}, "atoms_in_the_cell": {"Al": 22, "O": 64, "Si": 8, "Ta": 6}, "density_g_per_cm3": 4.03, "youngs_modulus_gpa": 107.963, "mean_coordination": 4.556, "mean_bond_length_angstrom": 1.805, "formation_energy_ev_per_atom": -3.083, "static_dielectric_constant": 8.51, "refractive_index": 1.722, "tauc_gap_ev": 5.262, "bulk_modulus_gpa": 74.667, "shear_modulus_gpa": 42.876, "electronic_dielectric_constant": 2.903, "hse06_gap_between_levels_at_gamma_ev": 4.876, "failures": [], "structure_from_the_learned_potential": {"cubic_cell_side_angstrom": 10.71, "positions_angstrom": {"Al": [[7.309, 2.367, 7.394], [3.46, 5.71, 5.957], [0.97, 4.826, 4.658], [3.726, 3.336, 3.291], [0.315, 1.769, 0.053], [6.56, 3.097, 3.564], [0.376, 10.01, 8.601], [4.524, 6.479, 3.771], [10.494, 9.945, 2.026], [5.167, 1.652, 5.822], [8.33, 2.988, 1.481], [1.838, 7.235, 9.87], [5.687, 4.548, 0.847], [7.485, 5.851, 7.703], [3.137, 1.858, 9.494], [0.776, 1.995, 4.734], [3.179, 0.222, 3.956], [2.536, 0.713, 1.318], [2.145, 0.587, 6.574], [10.628, 6.886, 1.174], [2.09, 8.437, 2.931], [8.934, 6.581, 5.246]], "O": [[3.042, 4.344, 1.943], [7.099, 10.274, 3.905], [4.714, 4.823, 10.147], [1.583, 6.248, 0.739], [7.545, 6.037, 6.028], [3.622, 0.934, 5.696], [6.755, 0.868, 6.16], [3.877, 9.108, 7.23], [5.089, 2.518, 4.341], [0.879, 10.04, 6.914], [6.3, 6.227, 0.805], [3.471, 0.148, 10.576], [3.249, 7.023, 2.604], [9.02, 6.38, 1.482], [1.887, 5.952, 8.722], [0.886, 1.965, 6.579], [6.914, 3.235, 0.341], [10.146, 9.996, 3.695], [0.074, 1.142, 9.0], [9.926, 2.426, 4.186], [9.862, 4.928, 4.911], [2.934, 3.445, 8.376], [6.251, 9.002, 6.032], [1.685, 9.008, 9.322], [3.263, 1.614, 2.731], [1.795, 3.319, 4.261], [0.714, 0.401, 1.123], [0.583, 8.353, 1.908], [2.81, 0.605, 8.254], [7.457, 1.795, 2.555], [8.506, 7.508, 3.805], [6.592, 8.731, 1.685], [7.536, 3.296, 5.098], [1.064, 5.778, 3.173], [7.881, 8.016, 10.203], [9.063, 2.409, 7.214], [1.557, 8.437, 4.563], [4.222, 7.239, 5.39], [0.359, 3.754, 8.327], [4.223, 9.569, 4.468], [8.935, 6.491, 8.376], [6.192, 6.768, 8.583], [5.532, 9.419, 9.471], [8.251, 4.094, 2.888], [5.422, 2.634, 7.199], [5.432, 3.888, 2.427], [10.224, 7.532, 5.874], [9.74, 2.705, 0.62], [1.804, 5.079, 6.33], [8.843, 9.888, 5.927], [2.024, 2.189, 0.09], [9.613, 9.178, 8.696], [4.371, 5.385, 7.331], [1.516, 0.419, 4.726], [4.85, 2.31, 9.743], [10.582, 7.339, 10.182], [6.937, 4.211, 8.175], [6.155, 6.383, 3.376], [3.693, 7.788, 10.036], [2.691, 9.981, 2.441], [7.251, 1.549, 8.973], [3.795, 4.993, 4.399], [6.257, 0.633, 0.599], [8.892, 10.228, 1.346]], "Si": [[2.291, 5.698, 2.097], [6.35, 1.835, 10.227], [4.648, 8.81, 5.817], [1.735, 4.56, 8.005], [7.328, 10.15, 5.537], [10.518, 2.312, 7.783], [8.925, 3.656, 4.36], [9.249, 7.745, 9.298]], "Ta": [[4.993, 4.104, 8.457], [6.023, 7.681, 10.111], [7.482, 7.137, 2.317], [10.698, 9.244, 5.321], [7.257, 10.587, 2.048], [3.652, 9.566, 9.151]]}}, "structure_relaxed_by_dft": {"cubic_cell_side_angstrom": 10.646, "positions_angstrom": {"Al": [[7.291, 2.47, 7.206], [3.431, 5.719, 5.884], [0.948, 4.794, 4.606], [3.692, 3.297, 3.284], [0.298, 1.755, 0.066], [6.506, 3.061, 3.574], [0.315, 9.964, 8.614], [4.596, 6.423, 3.713], [10.426, 9.816, 2.002], [5.123, 1.612, 5.799], [8.24, 2.959, 1.513], [1.784, 7.211, 9.828], [5.609, 4.484, 0.835], [7.444, 5.917, 7.617], [3.132, 1.9, 9.451], [0.777, 1.96, 4.715], [3.162, 0.201, 3.94], [2.507, 0.69, 1.31], [2.123, 0.562, 6.568], [10.594, 6.721, 1.239], [2.097, 8.341, 2.934], [8.869, 6.579, 5.103]], "O": [[3.036, 4.258, 1.894], [7.108, 10.141, 3.885], [4.658, 4.816, 10.068], [1.622, 6.175, 0.702], [7.492, 6.078, 5.935], [3.584, 0.905, 5.684], [6.716, 0.863, 6.1], [3.819, 9.074, 7.156], [5.032, 2.48, 4.324], [0.851, 9.975, 6.939], [6.189, 6.163, 0.811], [3.49, 0.171, 10.536], [3.274, 6.952, 2.575], [8.991, 6.133, 1.468], [1.869, 5.988, 8.622], [0.919, 1.97, 6.554], [6.884, 3.24, 0.321], [10.13, 9.948, 3.675], [0.058, 1.169, 8.952], [9.843, 2.368, 4.213], [9.791, 4.901, 4.87], [2.915, 3.453, 8.315], [6.243, 8.936, 6.047], [1.67, 8.977, 9.305], [3.228, 1.584, 2.72], [1.782, 3.287, 4.216], [0.689, 0.333, 1.063], [0.582, 8.227, 1.944], [2.811, 0.632, 8.227], [7.353, 1.748, 2.556], [8.531, 7.499, 3.63], [6.358, 8.702, 1.621], [7.457, 3.254, 5.186], [1.055, 5.723, 3.097], [7.81, 7.86, 10.38], [9.052, 2.47, 7.095], [1.612, 8.34, 4.584], [4.247, 7.205, 5.314], [0.358, 3.776, 8.302], [4.276, 9.543, 4.411], [8.863, 6.541, 8.35], [6.155, 6.787, 8.535], [5.504, 9.376, 9.373], [8.134, 4.008, 2.965], [5.374, 2.669, 7.112], [5.396, 3.863, 2.43], [10.167, 7.469, 5.8], [9.671, 2.656, 0.696], [1.788, 5.055, 6.258], [8.828, 9.827, 5.93], [2.002, 2.179, 0.108], [9.472, 9.188, 8.838], [4.313, 5.428, 7.284], [1.498, 0.374, 4.733], [4.846, 2.328, 9.653], [10.513, 7.288, 10.2], [6.918, 4.265, 8.056], [6.231, 6.398, 3.317], [3.694, 7.749, 10.008], [2.651, 9.895, 2.432], [7.243, 1.637, 8.803], [3.798, 4.965, 4.347], [6.321, 0.638, 0.491], [8.793, 9.988, 1.376]], "Si": [[2.326, 5.632, 2.056], [6.368, 1.858, 10.087], [4.647, 8.766, 5.771], [1.728, 4.577, 7.939], [7.308, 10.078, 5.519], [10.471, 2.338, 7.736], [8.852, 3.6, 4.419], [9.143, 7.714, 9.383]], "Ta": [[4.98, 4.125, 8.365], [5.857, 7.632, 10.091], [7.485, 7.121, 2.132], [0.019, 9.192, 5.296], [7.156, 10.469, 2.023], [3.623, 9.553, 9.087]]}}, "run_times": ["melt and quench on the learned potential PET-MAD-S 1.6 (with VASP's single points, to correct its pressure), 6 runs (100 to 103 atoms): 4,440 to 6,679 s each on 4 vCPUs (AMD EPYC).", "r²SCAN+rVV10 relaxation in VASP, 6 runs (100 to 103 atoms): 294 to 1,005 s each on 16 vCPUs (AMD EPYC, Intel Xeon).", "r²SCAN response to a field in VASP, 4 runs (100 to 103 atoms): 1,293 to 1,654 s each on 16 vCPUs (AMD EPYC, Intel Xeon).", "r²SCAN+rVV10 force constants in VASP, 4 runs (100 to 103 atoms): 439 to 705 s each on 16 vCPUs (AMD EPYC, Intel Xeon).", "r²SCAN+rVV10 elastic constants in VASP, 6 runs (100 to 103 atoms): 569 to 1,002 s each on 16 vCPUs (AMD EPYC, Intel Xeon).", "HSE06 levels in VASP, 4 runs (100 to 103 atoms): 110 to 322 s each on 16 vCPUs (AMD EPYC).", "r²SCAN optical spectrum in VASP, 4 runs (100 to 103 atoms): 370 to 783 s each on 16 vCPUs (AMD EPYC, Intel Xeon)."]}